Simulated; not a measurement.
{"material": "amorphous SiO₂/largely crystalline HfO₂ with an oxide layer of 50% La and 50% Nb, at 10.9×10¹⁴ cations/cm²", "family": "thinner and thicker dipole layers between amorphous silica and largely crystalline hafnia", "design": {"dopant": "La", "codopant": "Nb", "share": 50, "cations": 12}, "added_cations_1e14_per_cm2": {"La": 5.44, "Nb": 5.44}, "method": "Learned potentials made this structure. NEP89 quenched the two films, and PET-MAD relaxed them, and then, with every mass set to 25 u, melted the middle of the stack at 5000 K, held it at 3200 K for 4.5 ps, cooled it to 1400 K in 9 ps and then to 100 K, and relaxed it. r²SCAN at 500 eV (PAW, Γ point, dipole correction) then relaxed it for up to 12 steps, towards 0.12 eV/Å. Atoms tagged 0 stayed where the potentials put them, and those tagged 2 moved as one body. The undoped stacks' and crystalline oxides' values were calculated beforehand in the DFT code, with the same PAW files. A threshold shift is the vacuum step of a blank, which is the same stack with a layer of HfO₂, less this stack's. The blank's layer has as many cations as this one. What HSE06 adds to the blank is taken from a blank with eight. No cell was tested for whether bonds still join the silica to the hafnia.", "check_against_measurements": "At this dose the method failed its check. With La, Al and Y, mean shifts from the blank were 0.37 V off, where predicting no shift gives 0.29, though the three came out in the measured order. From the stack with no layer, which wasn't the check's zero, they were 0.20 V off. The measured values were interpolated or scaled from other doses, and the other elements and quantities are unchecked at this one. Measured with La alone, in other stacks: −55 mV for each 10¹⁴/cm² (Suarez-Segovia et al., IEEE Electron Device Letters), and −0.35 V from a cap of unknown dose (Sato et al., VLSI Symposium 2008). No measured shift was compared for Nb.", "limits": "There is no silicon channel, gate metal or fixed charge, and the layer was put at the interface by hand. The potentials have no explicit long-range electrostatics. PET-MAD's energies favour large dipoles more than r²SCAN's do, so it probably exaggerates differences between layers. The slab's free faces can set its gap. The melt's height is fixed by an assumed volume for each oxide, which the added thickness mostly repeats.", "note": "This is one small glass. Its step scatters from glass to glass by 0.6 to 1.2 V, depending on the layer, so only the mean of many is a prediction. A state's shares are as the DFT code divides it among the atoms, and another division would give other shares.", "zero_of_the_shifts": "The blank only adds HfO₂ to HfO₂, which should shift nothing, yet its vacuum step lies 0.41 ± 0.05 V from that of the stack with no layer, for an unknown cause. So the zero of these shifts is unsure by about that much, and those from the blank were mostly more negative than the measured ones.", "threshold_shift_of_all_cells_V": {"mean": -0.447, "standard_error": 0.075, "cells": 128, "mean_from_the_stack_with_no_layer": -0.037}, "r2SCAN": {"vacuum_step_hafnia_less_silica_eV": -0.736, "slab_gap_eV": 2.765, "highest_filled_state_shares": {"O": 0.95, "Si": 0.01, "Hf": 0.01, "La": 0.02, "Nb": 0.01}, "lowest_empty_state_shares": {"O": 0.32, "Si": 0.03, "Hf": 0.0, "La": 0.0, "Nb": 0.64}, "threshold_shift_V": -0.312, "largest_force_left_eV_per_angstrom": 0.113, "dopants": {"La": {"effective_coordination_number": 5.29, "oxygen_bond_angstrom": 2.409, "share_of_its_oxygens_on_Si": 0.34, "share_of_its_oxygens_on_Hf": 0.45}, "Nb": {"effective_coordination_number": 5.06, "oxygen_bond_angstrom": 1.941, "share_of_its_oxygens_on_Si": 0.27, "share_of_its_oxygens_on_Hf": 0.5}}, "Si_O_Si_bridges": 40, "oxygens_on_one_Si": 16, "O_O_bonds": 0}, "structure_from_the_learned_potentials": {"cell_angstrom": [10.5, 10.5, 31.0], "elements": "O O Si O O Si O O O O Si Si O Si O O Si Si Si O Si O O O Si Si O O O O Si Si O O O O Si O O O O O Si O Si Si O Si O O O O Si O O O O O O O O Si O Si Si Si O O Si O O O O O Hf O O O O O O Hf Hf Hf Hf O Hf Hf O O O O O O O Hf O Hf O O O O O O Hf O Hf Hf O O Hf O Hf O O O O O Hf Hf Hf O O Hf O O O Hf O O O Hf Hf O O Hf O O O O Hf Hf O O O O O O O La La O O Nb O O La Nb O O O Nb O Nb O O Nb O O O O O La O Nb La O O La O", "tags": "100111001101111001110010100101000110100000010100001100010110011111110101211221212111122111112222212112211222112221221111111122221112212212112222111111111111111111111111111111111111", "positions_angstrom": [[8.989, 9.632, 12.283], [4.109, 6.675, 7.348], [1.584, 4.051, 7.872], [1.356, 0.314, 12.426], [6.136, 3.77, 10.662], [1.778, 3.851, 12.851], [2.352, 7.379, 5.595], [8.678, 5.124, 7.489], [2.14, 1.259, 9.909], [8.786, 3.454, 9.596], [1.629, 8.667, 6.316], [9.443, 9.88, 10.772], [1.103, 8.89, 14.158], [1.667, 8.506, 9.545], [7.107, 1.283, 11.336], [1.655, 8.47, 7.942], [7.398, 9.168, 8.404], [0.566, 7.943, 15.352], [1.073, 1.315, 11.178], [6.304, 6.323, 11.258], [3.836, 0.393, 6.173], [2.869, 3.189, 7.404], [5.815, 9.761, 12.426], [0.127, 3.354, 7.707], [2.348, 5.521, 10.492], [7.943, 5.652, 6.124], [7.91, 9.407, 5.304], [0.264, 9.057, 10.171], [6.96, 10.434, 7.484], [1.952, 7.032, 10.116], [5.672, 6.67, 7.768], [6.789, 10.482, 5.864], [5.194, 10.15, 5.623], [3.023, 9.405, 9.78], [2.687, 0.572, 14.682], [5.534, 3.272, 6.53], [1.339, 0.019, 14.047], [0.074, 8.82, 5.828], [6.182, 8.06, 8.464], [6.534, 6.389, 6.437], [7.602, 4.289, 5.252], [2.514, 9.981, 5.921], [3.943, 3.288, 6.174], [4.708, 0.796, 10.402], [9.007, 8.393, 6.03], [5.571, 0.686, 11.781], [3.984, 0.674, 7.779], [2.973, 6.073, 6.342], [8.116, 2.613, 7.155], [3.692, 1.853, 5.419], [8.251, 3.742, 12.681], [1.73, 4.45, 9.446], [9.042, 3.619, 8.003], [3.614, 4.779, 5.52], [7.008, 1.477, 5.219], [1.677, 7.83, 16.484], [8.846, 6.849, 5.478], [1.142, 2.802, 11.771], [7.709, 5.935, 14.282], [8.65, 8.45, 7.629], [5.913, 5.393, 8.736], [3.469, 0.426, 9.389], [4.835, 2.817, 15.462], [7.455, 4.343, 14.033], [4.738, 3.039, 13.874], [5.552, 5.308, 10.32], [7.302, 8.428, 14.795], [3.963, 5.348, 10.503], [7.038, 2.917, 5.989], [8.106, 9.644, 9.791], [1.665, 5.462, 7.093], [5.218, 1.765, 12.954], [0.399, 5.979, 25.774], [9.152, 2.451, 22.11], [2.398, 4.17, 21.697], [8.039, 7.72, 23.766], [5.318, 0.725, 23.961], [9.079, 3.984, 20.05], [8.083, 2.468, 25.72], [3.905, 9.424, 22.006], [0.393, 2.479, 25.78], [5.242, 9.431, 20.226], [2.478, 7.73, 21.615], [10.385, 2.38, 20.319], [2.64, 7.411, 18.123], [0.392, 9.482, 25.781], [6.791, 4.22, 25.347], [7.804, 7.705, 21.669], [9.15, 9.523, 22.094], [6.294, 0.738, 20.208], [1.426, 5.956, 21.536], [6.539, 5.904, 22.029], [8.039, 4.218, 23.762], [8.083, 9.465, 25.726], [5.318, 4.225, 23.957], [1.541, 7.73, 25.352], [0.068, 0.727, 23.964], [2.517, 0.668, 21.582], [2.789, 7.736, 23.765], [3.893, 2.444, 21.962], [6.6, 2.586, 21.768], [8.039, 0.717, 23.768], [5.318, 7.728, 23.959], [1.299, 8.024, 19.641], [5.129, 2.439, 20.23], [0.066, 7.73, 23.965], [4.203, 2.476, 24.247], [6.789, 7.72, 25.35], [1.613, 0.108, 17.255], [3.817, 7.551, 20.054], [1.539, 0.73, 25.355], [8.088, 5.964, 25.721], [9.454, 2.474, 24.249], [6.263, 4.476, 19.957], [5.642, 2.473, 25.774], [2.834, 9.481, 25.725], [1.394, 3.766, 19.761], [8.322, 0.608, 16.497], [7.837, 4.211, 21.627], [7.669, 0.509, 18.385], [10.352, 9.497, 20.334], [8.886, 0.804, 20.147], [9.65, 8.63, 15.936], [7.667, 0.769, 21.757], [2.79, 4.228, 23.761], [2.84, 5.98, 25.716], [2.837, 2.483, 25.723], [9.456, 5.974, 24.248], [1.308, 2.463, 21.887], [6.27, 7.504, 20.171], [3.948, 6.058, 22.152], [9.452, 9.477, 24.252], [6.788, 0.72, 25.352], [6.616, 9.422, 21.772], [5.646, 5.974, 25.771], [4.206, 5.977, 24.243], [9.064, 5.958, 22.049], [0.068, 4.225, 23.963], [1.347, 9.396, 21.838], [9.043, 7.892, 20.117], [1.544, 4.227, 25.35], [4.202, 9.477, 24.25], [5.641, 9.473, 25.778], [2.789, 0.734, 23.768], [5.646, 10.286, 15.771], [1.401, 5.67, 18.016], [4.297, 2.902, 18.342], [7.898, 3.544, 15.34], [8.874, 5.701, 17.092], [6.279, 4.061, 17.186], [10.25, 5.97, 19.694], [4.022, 8.805, 17.583], [6.857, 7.165, 16.946], [8.435, 7.043, 15.818], [5.868, 4.245, 13.616], [2.137, 3.269, 16.915], [5.914, 7.548, 13.123], [5.217, 5.971, 20.648], [3.86, 0.634, 20.027], [10.025, 0.971, 10.666], [6.343, 9.551, 18.397], [2.769, 4.215, 18.337], [0.024, 0.652, 14.902], [7.73, 2.99, 11.06], [3.321, 3.504, 13.27], [10.182, 2.127, 17.962], [5.542, 8.567, 16.424], [3.79, 4.447, 20.261], [9.658, 9.89, 18.354], [10.364, 6.502, 15.031], [0.849, 3.924, 14.128], [1.849, 5.241, 11.996], [3.688, 1.003, 16.64], [6.827, 2.31, 18.314], [10.382, 0.524, 17.006], [0.02, 4.21, 16.106], [4.718, 7.604, 15.103], [1.032, 0.689, 20.117], [8.061, 10.497, 14.282], [3.945, 5.72, 17.914]]}, "structure_after_r2SCAN": {"cell_angstrom": [10.5, 10.5, 31.0], "elements": "O O Si O O Si O O O O Si Si O Si O O Si Si Si O Si O O O Si Si O O O O Si Si O O O O Si O O O O O Si O Si Si O Si O O O O Si O O O O O O O O Si O Si Si Si O O Si O O O O O Hf O O O O O O Hf Hf Hf Hf O Hf Hf O O O O O O O Hf O Hf O O O O O O Hf O Hf Hf O O Hf O Hf O O O O O Hf Hf Hf O O Hf O O O Hf O O O Hf Hf O O Hf O O O O Hf Hf O O O O O O O La La O O Nb O O La Nb O O O Nb O Nb O O Nb O O O O O La O Nb La O O La O", "tags": "100111001101111001110010100101000110100000010100001100010110011111110101211221212111122111112222212112211222112221221111111122221112212212112222111111111111111111111111111111111111", "positions_angstrom": [[9.042, 9.562, 12.199], [4.109, 6.675, 7.348], [1.584, 4.051, 7.872], [1.34, 0.217, 12.143], [6.036, 3.657, 10.577], [1.728, 3.745, 12.702], [2.352, 7.379, 5.595], [8.678, 5.124, 7.489], [2.068, 1.244, 9.712], [8.774, 3.476, 9.585], [1.629, 8.667, 6.316], [9.446, 9.836, 10.692], [1.136, 8.696, 13.772], [1.667, 8.488, 9.539], [7.092, 1.17, 11.219], [1.655, 8.47, 7.942], [7.398, 9.168, 8.404], [0.605, 7.718, 14.95], [1.012, 1.284, 10.983], [6.4, 6.177, 11.244], [3.836, 0.393, 6.173], [2.869, 3.189, 7.404], [5.806, 9.689, 12.313], [0.127, 3.354, 7.707], [2.353, 5.516, 10.49], [7.943, 5.652, 6.124], [7.91, 9.407, 5.304], [0.235, 9.003, 10.09], [6.96, 10.434, 7.484], [1.965, 7.026, 10.121], [5.672, 6.67, 7.768], [6.789, 10.482, 5.864], [5.194, 10.15, 5.623], [3.008, 9.398, 9.789], [2.668, 0.384, 14.359], [5.534, 3.272, 6.53], [1.309, -0.162, 13.744], [0.074, 8.82, 5.828], [6.182, 8.06, 8.464], [6.534, 6.389, 6.437], [7.602, 4.289, 5.252], [2.514, 9.981, 5.921], [3.943, 3.288, 6.174], [4.642, 0.8, 10.36], [9.007, 8.393, 6.03], [5.551, 0.619, 11.683], [3.984, 0.674, 7.779], [2.973, 6.073, 6.342], [8.116, 2.613, 7.155], [3.692, 1.853, 5.419], [8.167, 3.618, 12.576], [1.769, 4.449, 9.429], [9.042, 3.619, 8.003], [3.614, 4.779, 5.52], [7.008, 1.477, 5.219], [1.789, 7.488, 16.0], [8.846, 6.849, 5.478], [1.071, 2.762, 11.58], [7.684, 5.877, 14.019], [8.65, 8.45, 7.629], [5.913, 5.393, 8.736], [3.426, 0.409, 9.341], [4.697, 2.705, 15.287], [7.37, 4.298, 13.88], [4.672, 2.964, 13.716], [5.554, 5.243, 10.308], [7.261, 8.335, 14.715], [3.973, 5.383, 10.541], [7.038, 2.917, 5.989], [8.079, 9.613, 9.784], [1.665, 5.462, 7.093], [5.275, 1.692, 12.871], [0.122, 5.607, 25.35], [8.898, 2.108, 21.692], [2.142, 3.812, 21.303], [7.762, 7.348, 23.341], [5.042, 0.353, 23.536], [8.863, 3.638, 19.616], [7.806, 2.096, 25.296], [3.658, 9.068, 21.545], [0.116, 2.107, 25.355], [5.006, 9.056, 19.698], [2.226, 7.38, 21.219], [10.163, 2.032, 19.917], [2.542, 7.097, 17.756], [0.115, 9.11, 25.356], [6.514, 3.848, 24.923], [7.549, 7.346, 21.232], [8.887, 9.174, 21.681], [6.061, 0.362, 19.748], [1.189, 5.601, 21.132], [6.285, 5.556, 21.632], [7.762, 3.846, 23.338], [7.806, 9.093, 25.302], [5.041, 3.853, 23.533], [1.264, 7.358, 24.927], [-0.209, 0.355, 23.539], [2.291, 0.301, 21.154], [2.512, 7.364, 23.34], [3.641, 2.059, 21.562], [6.362, 2.212, 21.34], [7.762, 0.345, 23.343], [5.041, 7.356, 23.535], [1.122, 7.704, 19.214], [4.91, 2.053, 19.848], [-0.211, 7.358, 23.54], [3.926, 2.104, 23.822], [6.512, 7.348, 24.926], [1.528, -0.312, 16.899], [3.58, 7.113, 19.709], [1.262, 0.358, 24.93], [7.811, 5.592, 25.296], [9.177, 2.102, 23.824], [6.051, 4.137, 19.562], [5.365, 2.101, 25.35], [2.557, 9.109, 25.3], [1.173, 3.438, 19.354], [8.264, 0.394, 16.123], [7.608, 3.851, 21.194], [7.553, 0.283, 17.99], [10.13, 9.139, 19.94], [8.679, 0.471, 19.76], [9.783, 8.471, 15.662], [7.409, 0.377, 21.33], [2.513, 3.856, 23.337], [2.562, 5.608, 25.291], [2.56, 2.111, 25.299], [9.179, 5.602, 23.824], [1.062, 2.11, 21.481], [6.033, 7.118, 19.721], [3.691, 5.672, 21.758], [9.175, 9.105, 23.828], [6.511, 0.348, 24.927], [6.365, 9.044, 21.306], [5.369, 5.602, 25.347], [3.929, 5.605, 23.818], [8.808, 5.582, 21.619], [-0.209, 3.853, 23.539], [1.09, 9.035, 21.451], [8.838, 7.536, 19.724], [1.267, 3.855, 24.925], [3.925, 9.105, 23.826], [5.364, 9.101, 25.354], [2.512, 0.362, 23.344], [5.544, 10.067, 15.641], [1.323, 5.371, 17.629], [4.123, 2.6, 17.994], [7.817, 3.514, 15.193], [9.059, 5.681, 16.882], [6.055, 3.935, 16.987], [10.062, 5.641, 19.294], [4.073, 8.506, 17.578], [6.844, 6.783, 16.618], [8.492, 6.917, 15.569], [5.775, 4.203, 13.508], [1.96, 2.905, 16.621], [5.805, 7.436, 13.032], [4.962, 5.613, 20.262], [3.63, 0.3, 19.574], [9.964, 0.932, 10.501], [6.452, 9.142, 18.057], [2.596, 3.894, 18.014], [-0.007, 0.445, 14.586], [7.652, 2.908, 10.955], [3.287, 3.375, 13.022], [10.046, 1.755, 17.617], [5.593, 8.33, 16.289], [3.57, 4.064, 19.9], [9.481, 9.555, 17.98], [10.283, 6.347, 14.615], [0.813, 3.707, 13.98], [1.788, 5.197, 11.959], [3.569, 0.755, 16.376], [6.64, 2.026, 17.937], [10.306, 0.128, 16.648], [-0.144, 3.88, 15.905], [4.666, 7.366, 15.015], [0.813, 0.334, 19.727], [7.891, 10.454, 13.977], [3.871, 5.388, 17.629]]}, "run_times": ["melt and quench of 2 cells with the learned potential PET-MAD, 64 runs (180 atoms): 2,250 to 5,180 s each on 4 vCPUs (AMD EPYC, Intel Xeon).", "r²SCAN relaxation, 128 runs (180 atoms): 137 to 967 s each on 16 vCPUs (AMD EPYC, Intel Xeon).", "HSE06 single point, 4 runs (180 atoms): 591 to 1,078 s each on 16 vCPUs (AMD EPYC, Intel Xeon)."]}